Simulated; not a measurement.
{"formula": "Y3Rh4In7", "space_group": "C2/m", "property": "electric field gradients and quadrupole couplings", "method": {"name": "r²SCAN", "program": "dft", "known_error": "In our tests on 74 crystals, 83 quadrupole couplings of various elements lay typically 10% from the measured ones, and within 25% four times in five, though small ones can be far off."}, "notes": ["The gradients are for atoms at rest. Vzz is the tensor's principal value of largest size. A coupling is the size of eQVzz/h, for the isotope's tabulated quadrupole moment Q (Stone, IAEA, INDC(NDS)-0833, 2021). A site's number counts its element's sites in the structure's order.", "Spin–orbit coupling is left out, which can move the gradients at and beside In. In our tests it moved some heavy elements' by next to nothing, and Bi's in Bi₂Se₃ by over half."], "caution": "Some of these results are doubtful; see the notes after them.", "structure": {"cell": {"a": 16.105, "b": 4.438, "c": 9.897, "beta": 122.32}, "sites": [["Y", "2a", 0, 0, 0], ["Y", "4i", 0.3053, 0, 0.2931], ["Rh", "4i", 0.113, 0, 0.8309], ["Rh", "4i", 0.3304, 0, 0.7205], ["In", "2c", 0, 0, 0.5], ["In", "4i", 0.1612, 0, 0.4254], ["In", "4i", 0.3162, 0, 0.9739], ["In", "4i", 0.4938, 0, 0.7157]], "relaxed_in": "r²SCAN", "starting_structure": "a calculated one from the Alexandria database"}, "values": {"sites": {"Y1": {"Vzz_1e21_V_per_m2": 4.27, "asymmetry": 0.8}, "Y2": {"Vzz_1e21_V_per_m2": 7.83, "asymmetry": 0.31}, "Rh1": {"Vzz_1e21_V_per_m2": 8.13, "asymmetry": 0.68}, "Rh2": {"Vzz_1e21_V_per_m2": -2.2, "asymmetry": 0.76}, "In1": {"Vzz_1e21_V_per_m2": -13.7, "asymmetry": 0.14, "Vzz_axis": "at 12° to its shortest bond (to Rh)", "isotope": "115In", "quadrupole_coupling_size_MHz": 256, "highest_NQR_line_MHz": 42.6}, "In2": {"Vzz_1e21_V_per_m2": 14.0, "asymmetry": 0.25, "Vzz_axis": "at 80° to its shortest bond (to Rh)", "isotope": "115In", "quadrupole_coupling_size_MHz": 261, "highest_NQR_line_MHz": 43.3}, "In3": {"Vzz_1e21_V_per_m2": 7.99, "asymmetry": 0.92, "Vzz_axis": "towards a neighbouring Rh", "isotope": "115In", "quadrupole_coupling_size_MHz": 149, "highest_NQR_line_MHz": 23.1}, "In4": {"Vzz_1e21_V_per_m2": 11.9, "asymmetry": 0.81, "Vzz_axis": "at 74° to its shortest bond (to Rh)", "isotope": "115In", "quadrupole_coupling_size_MHz": 222, "highest_NQR_line_MHz": 35.0}}}, "ground_state": {"method": "r²SCAN", "program": "dft", "energy_above_hull_meV_per_atom": 69, "magnetic_order": "none"}, "notes_on_the_results": {"notes": ["By Löwdin's projections, In1's p orbital along the axis of Vzz holds 0.83 electrons, and the two across it 0.69 each on average; In2's p orbital along the axis of Vzz holds 0.60 electrons, and the two across it 0.77 each on average; In4's p orbital along the axis of Vzz holds 0.70 electrons, and the two across it 0.75 each on average. These counts move charge from anions to cations, so they compare only between sites with like neighbours, and to about 0.03 electron. In our tests an imbalance of under 0.2 electron followed the gradient poorly.", "At Y1, Y2, Rh1 and Rh2, a coarser mesh of k-points may change the gradient by up to a quarter, or by 0.04 × 10²¹ V/m² where it is small.", "Where the asymmetry is near 1, Vzz's sign and axis say little."]}, "run_times": {"this_property": ["r²SCAN single point with electric field gradients, 2 runs (14 atoms): 23 s (675 k-points) and 30 s (288 k-points) on 16 vCPUs.", "r²SCAN single point (14 atoms, 288 k-points): 14 s on 16 vCPUs (AMD EPYC).", "Together these used 18 vCPU-minutes."]}}